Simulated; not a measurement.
{"formula": "La4Se5S", "space_group": "Immm", "property": "refractive index and optical absorption", "method": {"name": "r²SCAN+rVV10 by independent particles, moved to HSE06's gap, without excitons, local fields, phonons or spin–orbit coupling", "program": "dft", "known_error": "In our tests on 54 crystals with direct gaps over 1.2 eV, it missed the refractive index measured below the gap by 3% on average, while Abbe numbers were about a quarter too high, and absorption near the edge was often only half the measured."}, "notes": ["r²SCAN+rVV10 misplaces the f levels of La, so the transitions from or to them are unreliable.", "The onsets share the error of HSE06's gap. In our tests on 150 semiconductors to which it gave 1 to 4 eV, HSE06 missed the measured gap by 0.3 eV on average, and was up to about 1 eV too narrow in ionic ones.", "Coordinates of k are in the reciprocal axes of the conventional cell."], "caution": "Some of these results are doubtful; see the notes after them.", "values": {"refractive_index_at_long_wavelengths": 2.52, "electronic_permittivity": 6.36, "refractive_index_at_589_nm": 2.76, "refractive_index_at_589_nm_by_polarisation": {"along a": 2.73, "along b": 2.81, "along c": 2.73}, "birefringence_at_long_wavelengths": 0.041, "birefringence_at_589_nm": 0.086, "abbe_number": null, "onset_of_direct_absorption_at_1_per_μm_eV": 2.28, "onset_above_band_gap_eV": 0.97, "onset_of_direct_absorption_at_10_per_μm_eV": 3.3, "direct_absorption_at_589_nm_per_μm": 0.09, "efficiency_of_an_ideal_solar_cell_0.5_μm_thick_by_direct_absorption_percent": 9.3}, "structure": {"cell": {"a": 4.348, "b": 8.082, "c": 17.725}, "sites": [["La", "4g", 0, 0.252, 0], ["La", "4i", 0, 0, 0.2894], ["Se", "2b", 0, 0.5, 0.5], ["Se", "8l", 0, 0.2596, 0.1653], ["S", "2c", 0.5, 0.5, 0]], "relaxed_in": "r²SCAN+rVV10", "starting_structure": "a calculated one from the Alexandria database"}, "ground_state": {"method": "r²SCAN+rVV10", "program": "dft", "energy_above_hull_meV_per_atom": 116, "magnetic_order": "none"}, "notes_on_the_results": {"notes": ["Every transition is moved up by 0.36 eV, which makes the least direct gap 1.42 eV, as in HSE06. The band gap in HSE06 is 1.31 eV, and without phonons nothing is absorbed between the two.", "The transition across r²SCAN+rVV10's least direct gap, at the zone-boundary point k = (0, 0, 1), is forbidden or nearly so: its Kane energy 2|p|²/m is under 0.01 eV. The first transition at that point whose mean Kane energy is 1 eV or more lies 1.14 eV higher.", "Direct absorption that is under 1 per μm, but can still matter in a thick piece, begins at the least direct gap of 1.42 eV.", "Some polarisation reaches 1 per μm at 2.25 eV, and at 3.04 eV all of them do, a spread of 0.78 eV. By axis, it is first reached at 2.53 eV along a, 2.25 eV along b and 3.04 eV along c.", "Up to 8 eV, the mean ε₂, smoothed by 0.1 eV, has peaks of 10 at 4.1 eV and 8.8 at 6.5 eV.", "Light of 589 nm lies above the direct gap, so the index there is the real part of a complex one, which we haven't tested and which can change fast with the wavelength. The mean index rises by 0.2407 from 656 to 486 nm, for an Abbe number of 7.3, which doesn't count, since the crystal absorbs at or near those wavelengths.", "Sunlight (AM1.5G) offers 35.6 mA/cm² above the band gap of 1.31 eV, of which a film 500 nm thick on a mirror, with no reflection at its front, absorbs 10.3 by direct transitions. With only the radiative loss of a perfect absorber with that gap, a film's efficiency would be 9.3%.", "The remaining notes are on the crystal's structure and ground state.", "At its size, the gap in r²SCAN+rVV10 is typically 20 to 40% too narrow, by our tests, and can be under half the real one."]}, "run_times": {"this_property": ["HSE06 single point with band energies (10 atoms, 48 k-points, bands at 5 k-points): 24 s on 16 vCPUs (AMD EPYC).", "r²SCAN+rVV10 single point with independent-particle optics (10 atoms, 135 k-points, 168 bands, k·p interpolation between the k-points): 2.0 min on 4 vCPUs (AMD EPYC).", "r²SCAN+rVV10 single point with independent-particle optics (10 atoms, 135 k-points, 1 k-point for the optics, 65 empty bands): 45 s on 4 vCPUs (AMD EPYC).", "Together these used 17 vCPU-minutes."]}}